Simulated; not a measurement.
{"formula": "Tb2Ti2O5S2", "space_group": "I4/mmm", "property": "elastic stiffness", "method": {"name": "r²SCAN, from the stresses under strains of about 1% with the atoms relaxed, at 0 K", "program": "our DFT code", "known_error": "In our tests of r²SCAN on semiconductors and insulators without moments, the bulk modulus was typically 6% from the measured one (167 crystals), and the shear modulus 4%, mostly too high (57)."}, "notes": ["The constants are the independent ones, in Voigt's notation, with x along a and y in the plane of a and b.", "The first three moduli are a polycrystal's, as Hill's means of Reuss's and Voigt's bounds, and they give the sound speeds and the Debye temperature. The hydrostatic bulk modulus is a single crystal's, in the limit of zero pressure. The minimum conductivity is Cahill's estimate of what vibrations alone would carry in the same solid fully disordered, at high temperature, and isn't the crystal's.", "An elastically stable crystal can still have unstable vibrations.", "With 4f held in the core, any softening from those electrons' order or their response to a strain is left out. In our tests on 19 such crystals of trivalent lanthanides, eight of them elements, the bulk modulus was typically 4% from the measured one.", "The remaining notes are on the crystal's structure and ground state.", "Tb is calculated as trivalent, with its 4f electrons held in the core, so their moment and levels are left out. Its PAW file is pslibrary's, regenerated with an added f projector that was set by agreement with VASP.", "Tb's filled 4f level can really lie above the anions' bands, and narrow the gap greatly."], "values": {"bulk_modulus_GPa": 145, "shear_modulus_GPa": 68.0, "young_modulus_GPa": 176, "poisson_ratio": 0.3, "elastically_stable": true, "elastic_constants_GPa": {"C11": 270, "C12": 91.2, "C13": 103, "C33": 188, "C44": 50.8, "C66": 115}, "density_g_per_cm3": 5.65, "hydrostatic_bulk_modulus_GPa": 143, "bulk_modulus_bounds_GPa": [143, 147], "shear_modulus_bounds_GPa": [64.0, 72.0], "universal_anisotropy_index": 0.65, "bulk_over_shear_modulus": 2.13, "young_moduli_along_x_y_z_GPa": [208, 208, 129], "linear_compressibilities_along_x_y_z_per_TPa": [1.82, 1.82, 3.34], "longitudinal_sound_speed_km_per_s": 6.46, "transverse_sound_speed_km_per_s": 3.47, "mean_sound_speed_km_per_s": 3.87, "debye_temperature_K": 469, "minimum_lattice_thermal_conductivity_W_per_m_K": 1.2}, "structure": {"cell": {"a": 3.778, "c": 22.951}, "sites": [["Tb", "4e", 0, 0, 0.3339], ["Ti", "4e", 0, 0, 0.0783], ["O", "2a", 0, 0, 0], ["O", "8g", 0, 0.5, 0.099], ["S", "4e", 0, 0, 0.2046]], "relaxed_in": "r²SCAN", "starting_structure": "a measured one from the Crystallography Open Database"}, "ground_state": {"method": "r²SCAN", "program": "our DFT code", "energy_above_hull_meV_per_atom": 0, "magnetic_order_without_4f_moments": "none"}, "notes_on_the_results": {"notes": ["The remaining notes are on the crystal's structure and ground state.", "At its size, the gap in r²SCAN is typically 20 to 40% too narrow, by our tests, and can be under half the real one."]}, "run_times": {"this_property": ["Our DFT code, r²SCAN relaxation in a fixed cell for the elastic constants, 2 runs (11 atoms, 128 k-points, 6 steps): 13 to 15 s each on 16 vCPUs (AMD EPYC).", "Our DFT code, r²SCAN relaxation in a fixed cell for the elastic constants, 3 runs (11 atoms, 128 k-points): from 12 s (2 steps) to 29 s (5 steps) on 4 vCPUs (AMD EPYC), summing to 67 s.", "Together these used 12 vCPU-minutes."]}}